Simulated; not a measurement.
{"formula": "LiCSO3F3", "space_group": "P2_1/c", "property": "relaxed structure and formation energy", "method": {"name": "r²SCAN+rVV10", "program": "dft", "known_error": "On layered crystals in our tests, it missed measured formation enthalpies by 0.08 eV per atom and volumes by 1.9% on average; but in 131 F-rich crystals, r²SCAN+rVV10, mostly without a U, made every volume smaller than the measured one, by 6% on average. Its competing phases and elements may have used any of our builds. Put on one zero, their energies agreed within 0.13 meV per atom in nine of ten, but about one magnetic run in fifty ended in another state."}, "notes": ["The hull is built from a list of measured and predicted phases of these elements, in the same method. Most of those were relaxed by a learned potential and then loosely by DFT, which in a few left the potential's cell as it was.", "A label such as O1 counts that element's sites, in the structure's order.", "Our list of phases has no other structure of this formula, so none was compared.", "The gap in r²SCAN+rVV10 is typically 20 to 30% too narrow, by our tests."], "values": {"formation_energy_eV_per_atom": -1.772, "energy_above_hull_meV_per_atom": 135, "cohesive_energy_eV_per_atom": 4.4, "band_gap_eV": 7.37, "gap_is_direct": true, "least_direct_gap_eV": 7.37, "density_g_per_cm3": 2.24, "volume_Å3_per_atom": 12.83, "magnetic_order": "none", "dimensions_of_bonding": 2, "is_polar": false, "nearest_neighbours_Å": {"C–F": 1.33, "S–O": 1.44, "Li–O": 1.86}, "neighbours": {"Li": "4 O at 1.86 to 1.97 Å [LiO₄, with angles of 87 to 119°]", "C": "3 F (2 at 1.33 and 1 at 1.34 Å) and 1 S at 1.84 Å", "S": "3 O (1 at 1.44, 1 at 1.45 and 1 at 1.47 Å) and 1 C at 1.84 Å", "O1": "1 S at 1.47 Å and 2 Li at 1.96 and 1.97 Å", "O2 and O3": "1 S at 1.44 to 1.45 Å and 1 Li at 1.86 to 1.90 Å", "F1, F2 and F3": "1 C at 1.33 to 1.34 Å"}, "shortest_distances_of_other_pairs_Å": {"Li–Li": 2.84}, "lowest_mixture_of_other_formulas": [{"formula": "SOF2", "space_group": "P2_1/c", "share_of_atoms": 0.444, "formation_energy_eV_per_atom": -1.651, "structure_is_from": "the Materials Project"}, {"formula": "CO2", "space_group": "Pa-3", "share_of_atoms": 0.333, "formation_energy_eV_per_atom": -1.384, "structure_is_from": "the Materials Project"}, {"formula": "LiF", "space_group": "Fm-3m", "share_of_atoms": 0.222, "formation_energy_eV_per_atom": -3.201, "structure_is_from": "the Materials Project"}], "energy_above_that_mixture_meV_per_atom": 135}, "measured": ["Measured at 293 K: a = 10.243 Å, b = 5.059 Å, c = 9.559 Å and β = 90.32° (Tremayne et al., Journal of Solid State Chemistry 100, 191, 1992; COD 1546509). The relaxed volume is 6.7% smaller. In the measured cell, the relaxed fractional coordinates put the farthest atom 0.35 Å from its measured place.", "Measured: volume 13.76 Å³/atom (293 K, diffraction).", "Measured: volume 13.48 Å³/atom (173 K, diffraction)."], "structure": {"cell": {"a": 9.801, "b": 4.977, "c": 9.484, "beta": 93}, "sites": [["Li", "4e", 0.1035, 0.1116, 0.0927], ["C", "4e", 0.3501, 0.722, 0.4109], ["S", "4e", 0.1843, 0.6038, 0.915], ["O", "4e", 0.091, 0.6815, 0.4542], ["O", "4e", 0.1554, -0.0049, 0.2735], ["O", "4e", 0.2063, 0.0993, 0.5227], ["F", "4e", 0.3403, 0.5159, 0.3221], ["F", "4e", 0.3838, 0.6316, 0.5408], ["F", "4e", 0.4457, 0.6102, 0.8703]], "relaxed_in": "r²SCAN+rVV10", "before_relaxation": {"source": "a measured one from the Crystallography Open Database", "space_group": "P2_1/c", "cell": {"a": 10.243, "b": 5.059, "c": 9.559, "beta": 90.32}, "sites": [["Li", "4e", 0.0869, 0.119, 0.0796], ["C", "4e", 0.338, 0.7434, 0.3919], ["S", "4e", 0.1713, 0.605, 0.9056], ["O", "4e", 0.0879, 0.668, 0.4416], ["O", "4e", 0.1417, 0.0016, 0.2717], ["O", "4e", 0.1891, 0.0996, 0.5091], ["F", "4e", 0.3373, 0.5571, 0.3058], ["F", "4e", 0.3736, 0.6413, 0.5121], ["F", "4e", 0.4234, 0.5634, 0.8574]]}}, "notes_on_the_results": {"notes": ["DFT reaches this structure both by itself and after a learned potential has taken the relaxation's first steps. No distortion of lower symmetry was looked for, except any that an order of spins or orbitals brings, so the crystal may be unstable against one.", "Its volume ends 7% smaller than in the measured structure from which it began. The calculation leaves out thermal and zero-point expansion.", "Through its 4 O, Li shares an edge with 1 Li, and corners with 4 S. Through its 3 F, C shares no corner. Through its 3 O, S shares corners with 4 Li.", "The strongest bonds, judged by their lengths, form layers, and the shortest contact between those is F–F at 2.77 Å.", "The formation energy is relative to bcc Li, graphite, orthorhombic S₈, O₂ molecules and F₂ molecules.", "The relaxed crystal is itself among the listed phases, one from the Materials Project, and the Materials Project or the COD lists a sample in its space group.", "No moments survive from a start with parallel spins.", "The band gap is direct, at Γ."]}, "run_times": {"relaxation_and_ground_state": ["The learned potential PET-MAD, first guess at the structure, which DFT may not use (36 atoms): 28 s on 4 vCPUs (AMD EPYC).", "r²SCAN+rVV10 single point, 2 runs (36 atoms, 24 k-points, spin-polarised): 10 to 11 s each on 16 vCPUs (AMD EPYC).", "r²SCAN+rVV10 relaxation, 4 runs (36 atoms): from 11 s (16 k-points, 6 steps) to 20 s (24 k-points, 12 steps) on 16 vCPUs (AMD EPYC), summing to 61 s.", "r²SCAN+rVV10 single point with band energies, 2 runs (36 atoms, 24 k-points): 10 s (bands at 23 k-points) and 19 s (bands at 72 k-points) on 16 vCPUs (AMD EPYC).", "Together these used 31 vCPU-minutes."]}}